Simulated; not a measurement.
{"formula": "Ir3AuBi8", "space_group": "R-3", "property": "Mössbauer parameters", "of": {"nucleus": "197Au"}, "method": {"name": "r²SCAN+rVV10", "program": "dft", "known_error": "Those of linear gold(I) were 11 to 38% too small, and those of square-planar gold(III) up to 1.9 mm/s off, most of all where the measured one is near zero."}, "notes": ["Spin–orbit coupling is left out, which can move the gradients at and beside Ir, Au and Bi. In our tests it moved some heavy elements' by next to nothing, and Bi's in Bi₂Se₃ by over half.", "The line was fitted to shifts from −1.47 to +2.45 mm/s, so one outside that range may be further off."], "values": {"sites": {"Au": {"isomer_shift_mm_per_s": null, "quadrupole_splitting_mm_per_s": 1.62, "Vzz_1e21_V_per_m2": 15.2, "asymmetry": 0, "Vzz_axis": "along c"}}}, "structure": {"cell": {"a": 9.615, "c": 11.393}, "sites": [["Ir", "9d", 0.5, 0, 0.5], ["Au", "3b", 0, 0, 0.5], ["Bi", "6c", 0, 0, 0.1318], ["Bi", "18f", 0.005, 0.2665, 0.6266]], "relaxed_in": "r²SCAN+rVV10", "starting_structure": "a calculated one, made by putting other elements into a structure from the Materials Project or the Crystallography Open Database and relaxing it with the learned potential PET-OMat"}, "ground_state": {"method": "r²SCAN+rVV10", "program": "dft", "energy_above_hull_meV_per_atom": 58, "magnetic_order": "none"}, "notes_on_the_results": {"notes": ["The parameters are for atoms at rest. Velocities are for the γ ray of 77.3 keV. The splitting has the sign of eQVzz, for the ground level's tabulated quadrupole moment Q of +547 mb (Stone, IAEA, INDC(NDS)-0833, 2021).", "At Au the isomer shift comes out as +3.08 mm/s.", "By Löwdin's projections in the DFT code, Au's d orbitals hold 9.62 electrons, and dxy + dx²−y² − (dxz + dyz)/2 − dz² is −0.06, with z along the axis of Vzz. These counts move charge from anions to cations, so they compare only between sites with like neighbours, and to about 0.03 electron. A positive imbalance makes Vzz more positive, but uneven p orbitals, which aren't counted, often outweigh it.", "The isomer shift is against a source in Pt, from the density at the nucleus by a straight line that is fitted to the measured shifts of 12 sites. It misses those by nearly a fifth of their range, so the shift isn't given as a value."]}, "run_times": {"this_property": ["r²SCAN+rVV10 single point with electric field gradients (12 atoms, 648 k-points): 89 s on 4 vCPUs (Intel Xeon).", "r²SCAN+rVV10 single point with electric field gradients on a coarser k-mesh as a check (12 atoms, 275 k-points): 50 s on 4 vCPUs (Intel Xeon).", "r²SCAN+rVV10 single point (12 atoms, 275 k-points): 15 s on 16 vCPUs (AMD EPYC).", "Together these used 13 vCPU-minutes."]}}